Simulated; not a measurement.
{"material": "amorphous Al₅₀Si₂₀Hf₁₈La₁₂ oxide", "family": "amorphous high-κ oxides", "design": {"base": "Al", "second": "La", "second_percent": 12, "third": "Hf", "third_percent": 18, "fourth": "Si", "fourth_percent": 20, "nitrogen": 0}, "nominal_atomic_percent": {"Al": 18.59, "Hf": 6.69, "La": 4.46, "O": 62.83, "Si": 7.43}, "method": "One cell of this glass, which learned potentials quenched from the melt and DFT then relaxed. One cell's values scatter about the glass's. Springs kept the hot anions from pairing. So fast a quench leaves more disorder than a real glass has, and the composition may really crystallise or unmix. VASP then calculated the cells in r²SCAN+rVV10 at one k-point, without spin. A cell counts as relaxed if no force is over 0.15 eV/Å. A learned potential proposes how the ions follow a strain or a field, and directions in which it slides are pinned. That can leave one cell's modulus a fifth too high. The moduli are Voigt's averages, an upper bound. Neighbours are counted within 1.32 times the cation's usual distance to its three nearest anions, and their means are over the cations. The mean bond length averages each kind of bond's median. The formation energy is from the elements' crystals and molecules, whose runs had their own cutoff and k-meshes, with no correction. The electrons' responses are plain r²SCAN's. The spectrum is of independent electrons on a finer mesh, with the empty bands raised by HSE06's shift. Tauc's line is fitted where α is 30,000 to 200,000 per cm, and no gap is given where it ends well below the cells' lowest transitions. The index is at 633 nm, from ε∞ in a finite field, with that spectrum's dispersion.", "check_against_measurements": {"summary": "Against measurements on dense films and bulk glasses of oxides and oxynitrides, this method's mean error, and its root-mean-square error in a change, were: density 1% low and 5% (45 cases); Young's modulus 18% low and 21% (29 cases); index 1% high and 3% (34 cases); dielectric constant κ 3% low and 37% (76 cases); Tauc gap 13% low and 23% (31 cases, and 1 with no value). Over amorphous materials of all sorts, they were 1% high and 2% for 50 bond lengths, and 1% high and 13% for 53 coordination numbers. No formation energy or thermal conductivity was compared.", "properties": {"density": {"bar": "met", "least_change_taken_as_resolved": "12%"}, "Young's modulus": {"bar": "missed, with an error in a change of 21% (23% among films), against a bar of 11% and 64% for predicting no change", "least_change_taken_as_resolved": "26%"}, "refractive index": {"bar": "missed, with an error in a change of 4.1% among films, against a bar of 3.5% and 19% for predicting no change", "least_change_taken_as_resolved": "7%"}, "dielectric constant κ": {"bar": "missed, with an error in a change of 37% (45% among films), against a bar of 15% and 90% for predicting no change", "least_change_taken_as_resolved": "57%"}, "Tauc gap": {"bar": "missed, with an error in a change of 23%, against a bar of 9% and 39% for predicting no change", "least_change_taken_as_resolved": "26%"}, "mean bond length": {"bar": "missed, with an error in a change of 2.7% among films, against a bar of 2% and 22% for predicting no change", "least_change_taken_as_resolved": "4%"}, "mean coordination number": {"bar": "missed, with an error in a change of 13% (15% among films), against a bar of 10% and 69% for predicting no change", "least_change_taken_as_resolved": "17%"}}}, "atoms_in_the_cell": {"Al": 19, "Hf": 6, "La": 5, "O": 64, "Si": 8}, "density_g_per_cm3": 4.876, "youngs_modulus_gpa": 128.042, "mean_coordination": 5.158, "mean_bond_length_angstrom": 1.975, "formation_energy_ev_per_atom": -3.357, "static_dielectric_constant": 11.12, "refractive_index": 1.8, "tauc_gap_ev": 6.46, "bulk_modulus_gpa": 95.096, "shear_modulus_gpa": 50.189, "electronic_dielectric_constant": 3.184, "hse06_gap_between_levels_at_gamma_ev": 5.975, "failures": [], "structure_from_the_learned_potential": {"cubic_cell_side_angstrom": 10.659, "positions_angstrom": {"Al": [[6.47, 10.121, 5.462], [4.618, 1.909, 7.609], [5.4, 5.634, 8.25], [2.17, 0.428, 7.894], [6.808, 5.595, 0.267], [4.168, 8.163, 5.117], [1.011, 6.058, 1.921], [2.034, 8.107, 7.652], [5.219, 3.921, 5.733], [10.063, 8.377, 1.751], [2.888, 4.384, 3.952], [2.604, 5.841, 10.001], [10.044, 6.422, 7.171], [4.147, 6.061, 2.146], [2.42, 2.721, 9.936], [7.575, 9.344, 0.306], [6.964, 6.646, 5.846], [0.002, 1.242, 6.08], [2.432, 9.189, 2.817]], "Hf": [[5.159, 9.171, 8.018], [3.61, 2.247, 1.917], [3.303, 0.864, 4.783], [0.759, 7.319, 4.525], [7.612, 1.96, 7.436], [8.881, 5.206, 3.037]], "La": [[1.953, 4.343, 7.258], [0.243, 2.099, 2.707], [9.946, 0.458, 9.46], [6.503, 8.008, 2.933], [9.779, 4.307, 10.208]], "O": [[8.316, 8.15, 1.332], [6.15, 7.275, 8.447], [4.111, 3.14, 0.076], [4.475, 7.004, 3.687], [10.614, 9.065, 0.075], [2.414, 2.676, 3.74], [4.925, 1.519, 3.369], [10.199, 8.815, 4.976], [7.764, 8.953, 9.273], [3.719, 5.724, 8.657], [5.92, 3.096, 7.159], [7.961, 4.902, 1.358], [1.844, 2.313, 0.964], [1.673, 4.352, 9.785], [8.03, 0.346, 0.384], [9.944, 0.766, 4.578], [10.005, 6.863, 2.97], [1.714, 0.777, 6.175], [1.734, 7.298, 9.277], [8.543, 2.43, 9.092], [4.166, 2.234, 5.855], [0.065, 6.582, 0.393], [0.009, 4.543, 1.943], [3.91, 0.224, 7.68], [5.762, 1.729, 9.065], [9.35, 2.32, 0.978], [4.404, 9.206, 9.806], [6.051, 9.488, 1.097], [9.855, 7.578, 8.655], [7.556, 6.269, 4.232], [6.225, 3.598, 4.305], [9.318, 3.547, 4.051], [4.11, 0.64, 0.792], [8.423, 3.537, 6.513], [1.152, 8.081, 2.377], [10.441, 4.98, 8.04], [6.016, 8.163, 5.674], [6.016, 4.521, 9.637], [2.686, 6.13, 1.075], [2.466, 8.509, 4.518], [1.058, 7.053, 6.608], [9.422, 0.807, 7.215], [1.349, 1.484, 9.077], [6.524, 10.416, 7.231], [1.747, 5.703, 3.611], [8.256, 6.962, 7.081], [10.032, 5.554, 5.486], [2.32, 0.267, 3.063], [7.799, 9.631, 4.339], [0.302, 3.009, 5.955], [5.599, 6.403, 1.203], [3.672, 8.19, 6.942], [3.567, 4.692, 5.513], [7.519, 1.652, 2.774], [5.844, 5.484, 6.538], [3.291, 2.803, 8.328], [3.732, 8.835, 1.741], [6.59, 2.648, 0.693], [1.32, 9.597, 8.138], [4.681, 9.961, 4.866], [7.998, 6.21, 9.761], [9.838, 9.939, 2.587], [6.835, 1.22, 5.242], [3.974, 4.328, 2.563]], "Si": [[0.245, 7.712, 9.902], [7.849, 1.742, 1.185], [6.403, 2.051, 3.914], [9.396, 9.953, 4.14], [4.507, 9.764, 0.671], [9.652, 3.934, 5.603], [5.61, 2.941, 10.108], [7.897, 7.426, 8.685]]}}, "structure_relaxed_by_dft": {"cubic_cell_side_angstrom": 10.63, "positions_angstrom": {"Al": [[6.472, 10.128, 5.469], [4.614, 1.862, 7.572], [5.432, 5.511, 8.185], [2.206, 0.584, 7.934], [6.801, 5.596, 0.274], [4.156, 8.149, 5.121], [1.023, 6.042, 1.92], [2.032, 8.155, 7.632], [5.213, 3.928, 5.698], [10.031, 8.349, 1.755], [2.884, 4.362, 3.943], [2.639, 5.81, 9.963], [10.034, 6.444, 7.139], [4.154, 6.043, 2.15], [2.361, 2.683, 9.952], [7.544, 9.302, 0.285], [6.963, 6.663, 5.8], [10.618, 1.269, 6.074], [2.442, 9.176, 2.801]], "Hf": [[5.181, 9.109, 7.953], [3.612, 2.205, 1.921], [3.292, 0.841, 4.803], [0.761, 7.322, 4.507], [7.56, 1.997, 7.435], [8.842, 5.206, 3.014]], "La": [[1.941, 4.332, 7.25], [0.236, 2.12, 2.721], [9.884, 0.339, 9.36], [6.432, 8.083, 2.923], [9.756, 4.259, 10.17]], "O": [[8.275, 8.119, 1.33], [6.14, 7.18, 8.44], [4.077, 3.11, 0.037], [4.467, 6.995, 3.696], [10.601, 9.016, 0.089], [2.432, 2.651, 3.759], [4.94, 1.49, 3.343], [10.162, 8.802, 4.985], [7.72, 8.913, 9.219], [3.747, 5.592, 8.62], [5.822, 3.203, 7.23], [7.928, 4.846, 1.345], [1.832, 2.327, 1.01], [1.682, 4.331, 9.745], [8.041, 0.316, 0.37], [9.934, 0.778, 4.567], [9.982, 6.86, 2.962], [1.703, 0.847, 6.193], [1.765, 7.28, 9.238], [8.499, 2.423, 9.085], [4.228, 2.212, 5.817], [0.082, 6.536, 0.389], [0.004, 4.537, 1.968], [3.92, 0.166, 7.587], [5.745, 1.7, 9.027], [9.324, 2.318, 0.99], [4.371, 9.121, 9.729], [6.016, 9.5, 1.04], [9.849, 7.576, 8.629], [7.536, 6.326, 4.175], [6.223, 3.602, 4.274], [9.233, 3.558, 4.061], [4.026, 0.618, 0.711], [8.348, 3.597, 6.525], [1.164, 8.058, 2.379], [10.43, 4.986, 7.993], [6.013, 8.182, 5.737], [6.036, 4.482, 9.646], [2.697, 6.102, 1.068], [2.469, 8.537, 4.514], [1.057, 7.086, 6.587], [9.333, 0.836, 7.158], [1.196, 1.491, 9.164], [6.526, 10.429, 7.232], [1.75, 5.688, 3.615], [8.248, 6.95, 7.048], [9.999, 5.577, 5.462], [2.367, 0.287, 3.039], [7.776, 9.636, 4.336], [0.262, 3.033, 5.944], [5.596, 6.411, 1.208], [3.664, 8.129, 6.918], [3.549, 4.663, 5.513], [7.533, 1.598, 2.784], [5.843, 5.501, 6.452], [3.126, 2.512, 8.27], [3.73, 8.791, 1.719], [6.529, 2.56, 0.726], [1.364, 9.666, 8.134], [4.711, 9.929, 4.819], [8.019, 6.175, 9.743], [9.814, 9.912, 2.582], [6.829, 1.26, 5.262], [3.976, 4.31, 2.559]], "Si": [[0.272, 7.666, 9.877], [7.839, 1.703, 1.187], [6.404, 2.047, 3.9], [9.374, 9.941, 4.136], [4.461, 9.716, 0.61], [9.586, 3.967, 5.606], [5.597, 2.909, 10.088], [7.87, 7.374, 8.652]]}}, "run_times": ["melt and quench on the learned potential PET-MAD-S 1.6 (with VASP's single points, to correct its pressure), 6 runs (97 to 102 atoms): 3,258 to 8,862 s each on 4 vCPUs (AMD EPYC, Intel Xeon).", "r²SCAN+rVV10 relaxation in VASP, 6 runs (97 to 102 atoms): 265 to 2,814 s each on 16 vCPUs (AMD EPYC, Intel Xeon).", "r²SCAN response to a field in VASP, 4 runs (97 to 102 atoms): 993 to 1,905 s each on 16 vCPUs (AMD EPYC, Intel Xeon).", "r²SCAN+rVV10 force constants in VASP, 4 runs (97 to 102 atoms): 531 to 944 s each on 16 vCPUs (AMD EPYC).", "r²SCAN+rVV10 elastic constants in VASP, 6 runs (97 to 102 atoms): 800 to 1,554 s each on 16 vCPUs (AMD EPYC, Intel Xeon).", "HSE06 levels in VASP, 4 runs (97 to 102 atoms): 123 to 237 s each on 16 vCPUs (AMD EPYC, Intel Xeon).", "r²SCAN optical spectrum in VASP, 4 runs (97 to 102 atoms): 613 to 796 s each on 16 vCPUs (AMD EPYC)."]}